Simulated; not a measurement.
{"formula": "BaO", "space_group": "Fm-3m", "property": "point defect", "of": {"defect": "Cl on O's site"}, "method": {"name": "r²SCAN supercell at one k-point, searched from several starting structures in PBEsol, relaxed in VASP, given its energies by single points in our DFT code, corrected for its size, and set against HSE06's band edges", "program": "VASP 6.6.1 for the supercells' structures, with our DFT code for their energies, our DFT code for the band edges and the permittivity, and pydefect 0.10.1 for the correction", "known_error": "Twenty donors' levels were 0.15 eV from measured ones on average, but the seven deeper than 0.1 eV were 0.4 off and the worst 1.4; formation energies were 0.5 eV off for Schottky and Frenkel pairs, nearly all in halides, and a like calculation of neutral oxygen vacancies was 0.8 eV off. All those tests but the oxygen vacancies' had VASP's energies for the supercells, and not our DFT code's. The cells weren't relaxed again in our DFT code, which would usually change the energies only slightly."}, "notes": ["Charges from +1 to −1 were calculated, in a supercell of 54 atoms whose images lie 11.8 Å apart. There, at one mean-value k-point, away from Γ, VASP relaxed seven defect structures with PBEsol, and then, with r²SCAN, the best at each charge that the defect held. A relaxation stops, often at its first step in the second functional, once it is predicted to gain under 4 meV more in the first or 8 meV in the second, and that gain is counted. One that runs out of steps may have up to 50 meV left. The size correction (after Kumagai and Oba) uses a static permittivity of 59.", "The remaining notes are on the crystal's structure and ground state.", "The gap in r²SCAN is typically 20 to 30% too narrow, by our tests."], "caution": "Some of these results are doubtful; see the notes after them.", "values": {"host_band_gap_eV": 3.32, "stable_charges": [1, 0], "further_charges_may_be_stable": true, "transition_levels": [{"charges": "+1/0", "above_valence_band_eV": 3.32, "below_conduction_band_eV": 0.0, "kind": "shallow donor"}], "formation_energy_with_fermi_level_at_valence_band_top_eV": {"+1": -2.21, "0": 1.12}, "formation_energy_with_fermi_level_in_mid_gap_eV": -0.54, "growth_for_these_energies": {"favours_the_defect": "most", "chemical_potentials_from_elements_at_0_K_eV": {"Cl": -4.55, "O": -5.46}, "in_equilibrium_with": ["solid Ba₂O from our own calculations", "solid Ba₂OCl₂ (structure by analogy)"]}}, "structure": {"cell": {"a": 5.544}, "sites": [["Ba", "4a", 0, 0, 0], ["O", "4b", 0.5, 0.5, 0.5]], "relaxed_in": "r²SCAN", "starting_structure": "a measured one from the Crystallography Open Database"}, "ground_state": {"method": "r²SCAN", "program": "our DFT code", "energy_above_hull_meV_per_atom": 0, "magnetic_order": "none"}, "notes_on_the_results": {"notes": ["Aligned by the mean electrostatic potential, HSE06's valence-band top lies 0.71 eV below r²SCAN's, and its conduction-band bottom 0.29 eV above r²SCAN's, whose gap is 2.32 eV with the supercell's settings. Unless it is said below, a deep level stays put while those edges move, so its depth changes by that edge's shift.", "The formation energies and levels are from single points in our DFT code with r²SCAN, at the same k-point, on the structures that VASP relaxed: the perfect cell's and the defect's at a charge of +1. The elements' energies are our DFT code's too, as the chemical potentials are. The structures, the spins, the orbitals that decide which states count and the band masses are VASP's. So are r²SCAN's own gap and band edges above.", "The level (+1/0) is shallow: no deeper state of its electron was found by a search that began in PBEsol, and a hydrogen-like model with a calculated band mass of 0.47 free-electron masses binds it by under 0.01 eV.", "At a charge of +1, it has 6 Ba at 3.00 Å, where O had 6 Ba at 2.77 Å.", "At a charge of −1 the extra electrons spread widely from each of the search's usual starting structures that settled in PBEsol, whose conduction band lies too low. So three distorted starting structures were relaxed again at a k-point where that band lies 0.32 eV higher. None gave a settled structure with those electrons localised in the gap. A DX centre isn't ruled out.", "Cl₂ and O₂ are taken as no richer than at 1000 K and 1 bar, and all else is at 0 K. With the Fermi level less than 2.21 eV above the valence-band top its energy is below zero, so it would form until it had pushed the Fermi level back.", "Only the nearest neighbours are listed, so longer bonds may be left out. HSE06 often makes so wide a gap too narrow, by a few tenths of an eV or, in the widest, by over 2 eV, so levels may lie further from one edge or both than is given, and one just inside the true gap may be missed. The edges' error also passes into the formation energies of charged states, and of those with a shallow or localised carrier."]}, "run_times": {"this_property": ["Our DFT code, r²SCAN single point, 3 runs: from 3 s (2 atoms, 6×6×6 k-mesh) to 22 s (54 atoms, 1 k-point, charged cell) on 4 vCPUs (Intel Xeon), summing to 31 s.", "Our DFT code, HSE06 single point (2 atoms, 6×6×6 k-mesh): 3 s on 16 vCPUs (AMD EPYC).", "Our DFT code, r²SCAN single point with band energies (2 atoms, 432 k-points, bands at 4 k-points): 3 s on 4 vCPUs (Intel Xeon).", "Our DFT code, r²SCAN DFPT Γ-point phonons, permittivity and Born charges with their ground state (2 atoms, 7×7×7 k-mesh, further k-points of its own for the field's response): 7 s on 4 vCPUs (Intel Xeon).", "pydefect, finite-size charge corrections, 6 runs: 2 s each on 4 vCPUs (AMD EPYC), summing to 12 s.", "Its runs, timed or not, include those on the perfect crystal, and any on an element, but not those behind its hull of competing phases."]}}